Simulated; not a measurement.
{"formula": "CuC4NH3I", "space_group": "P-1", "property": "one free layer's structure and bands, and the energy to peel it off the crystal", "method": {"name": "r²SCAN+rVV10, with HSE06 for the gap that is marked so", "program": "dft", "known_error": "In our tests its exfoliation energies lay within the wide scatter of measurements for three crystals and 35% under the one measurement for a fourth, the gaps of 11 monolayers were on average a fifth narrower than tunnelling spectra give on a substrate (which itself narrows them), and the ionisation energies of three dichalcogenides were within 0.15 eV of the usual values on a substrate, so that with the narrow gaps their affinities came out 0.4 to 0.6 eV too large, while wide-gap BN's ionisation energy was 1.5 eV too small. Those tests were all without HSE06."}, "notes": ["Here k is in the reciprocal vectors of the layer's cell.", "The layer's other figures leave out spin–orbit coupling.", "The shortest contact between the crystal's layers is H–H.", "The layer was relaxed with about 14 Å of vacuum between its images, keeping its symmetry, and wasn't tested for distortions or unstable vibrations. Its cell is converged to about 0.3% by its stress, with any steps made between relaxations in fixed cells.", "The space group and the ground state are the bulk crystal's, as are the sizes of the errors in the later notes, though their warnings about the method hold for the layer too.", "The remaining notes are on the crystal's structure and ground state.", "r²SCAN binds monovalent Cu in halides too weakly against divalent Cu and the metal, by 0.3 to 0.5 eV for each Cu atom in our tests against measurement. So it makes the real CuCl, CuBr and CuI unstable, and halides with less Cu too stable.", "r²SCAN+rVV10 puts Cu's and Ag's filled d levels too high, so such a compound's gap is typically 0.6 to 1.1 eV too narrow, and can close."], "caution": "Some of these results are doubtful; see the notes after them.", "structure": {"free_layer": {"layer_group_in_its_standard_setting": "p-1", "cell": {"a": 4.185, "b": 8.905, "gamma": 93.9}, "columns": ["element", "x", "y", "height_Å"], "atoms": [["Cu", 0.1526, 0.4016, -0.592], ["Cu", 0.8474, 0.5984, 0.592], ["C", 0.3479, 0.9657, -1.958], ["C", 0.314, 0.1202, -1.796], ["C", 0.2004, 0.8654, -1.076], ["C", 0.0113, 0.9209, -0.051], ["C", 0.9887, 0.0791, 0.051], ["C", 0.7996, 0.1346, 1.076], ["C", 0.686, 0.8798, 1.796], ["C", 0.6521, 0.0343, 1.958], ["N", 0.1455, 0.1774, -0.82], ["N", 0.8545, 0.8226, 0.82], ["H", 0.4954, 0.9273, -2.761], ["H", 0.4352, 0.2014, -2.464], ["H", 0.2286, 0.7455, -1.143], ["H", 0.7714, 0.2545, 1.143], ["H", 0.5648, 0.7986, 2.464], ["H", 0.5046, 0.0727, 2.761], ["I", 0.6862, 0.5146, -1.89], ["I", 0.3138, 0.4854, 1.89]], "relaxed_in": "r²SCAN+rVV10"}, "bulk_crystal": {"cell": {"a": 4.227, "b": 7.499, "c": 8.935, "alpha": 112.34, "beta": 94.2, "gamma": 101.77}, "sites": [["Cu", "2i", 0.1807, 0.0901, 0.4297], ["C", "2i", 0.0154, 0.0068, 0.9236], ["C", "2i", 0.2729, 0.1554, 0.9186], ["C", "2i", 0.433, 0.2611, 0.2081], ["C", "2i", 0.479, 0.2835, 0.0617], ["N", "2i", 0.1981, 0.1202, 0.2172], ["H", "2i", 0.3056, 0.164, 0.802], ["H", "2i", 0.3183, 0.5999, 0.9358], ["H", "2i", 0.4005, 0.641, 0.6789], ["I", "2i", 0.2018, 0.7228, 0.3921]], "relaxed_in": "r²SCAN+rVV10", "starting_structure": "a calculated one from the Open Quantum Materials Database"}}, "values": {"exfoliation_energy_meV_per_Å2": 16.2, "exfoliation_energy_meV_per_atom": 30, "layer_band_gap_eV": 0.8, "layer_gap_is_direct": true, "layer_valence_top_at": "k = (0, 0.5)", "layer_conduction_bottom_at": "k = (0, 0.5)", "layer_band_gap_hse06_eV": 1.7, "layer_band_gap_with_spin_orbit_eV": 0.75, "layer_ionisation_energy_eV": 4.4, "layer_electron_affinity_eV": 3.6, "layer_magnetic_order": "none", "layer_thickness_between_outermost_nuclei_Å": 5.52, "layer_strain_when_freed_percent": {"least": -1.1, "greatest": -0.2}, "layer_spacing_in_the_crystal_Å": 6.71, "shortest_contact_between_layers_Å": 2.81}, "ground_state": {"method": "r²SCAN+rVV10", "program": "dft", "energy_above_hull_meV_per_atom": 197, "magnetic_order": "none"}, "notes_on_the_results": {"notes": ["Where the edges lie is less sure than the gap, since other valleys may come close.", "In HSE06, by the DFT code, at the same positions and without spin–orbit coupling, the layer's gap is 1.70 eV, direct or nearly so. The crystal's gap in HSE06 is 1.89 eV.", "In the DFT code's r²SCAN+rVV10, the layer's gap is 0.75 eV with spin–orbit coupling and 0.80 eV without."]}, "run_times": {"this_property": ["r²SCAN+rVV10 single point, 11 runs (20 atoms): from 7 s (18 k-points, cell with vacuum) to 16 s (192 k-points) on 16 vCPUs (AMD EPYC), summing to 2.3 min.", "r²SCAN+rVV10 relaxation in a fixed cell, 9 runs (20 atoms): from 15 s (32 k-points, cell with vacuum, 4 steps) to 35 s (192 k-points, 8 steps) on 16 vCPUs (AMD EPYC), summing to 3.2 min.", "r²SCAN+rVV10 single point with band energies, 4 runs (20 atoms, 32 k-points, cell with vacuum): from 10 s (bands at 16 k-points) to 26 s (bands at 84 k-points) on 16 vCPUs (AMD EPYC), summing to 71 s.", "HSE06 single point with band energies (20 atoms, 15 k-points, bands at 2 k-points, cell with vacuum): 21 s on 32 vCPUs (AMD EPYC).", "HSE06 single point with band energies (20 atoms, 72 k-points, bands at 2 k-points): 37 s on 16 vCPUs (AMD EPYC).", "r²SCAN+rVV10+SOC single point with band energies (20 atoms, 18 k-points, bands at 12 k-points, cell with vacuum): 25 s on 16 vCPUs (AMD EPYC).", "Together these used 2.2 vCPU-hours."]}}